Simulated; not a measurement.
{"material": "amorphous Si₆₂B₂₁Zr₁₇ oxide", "nominal_atomic_percent": {"B": 7.25, "O": 65.46, "Si": 21.42, "Zr": 5.87}, "how_its_cells_were_made": "The learned potential PET-MAD-S 1.6 cooled 6 melts of about 100 atoms (starting temperature 4200 to 4500 K) at 120 K/ps, with its pressure corrected to DFT's, to 45% of their starting temperature, and then to 300 K in a few ps. VASP, in r²SCAN+rVV10 without spin, then relaxed each glass's atoms and volume at 0 K. Springs kept the hot anions from pairing. So fast a quench leaves more disorder than a real glass has, and the composition may really crystallise or unmix.", "cell": "Number 5 of 6. One cell's values scatter about the glass's.", "atoms_in_the_cell": {"B": 6, "O": 63, "Si": 21, "Zr": 6}, "structure": {"method": "A learned potential's quench, last relaxed in r²SCAN+rVV10 by our DFT code.", "cubic_cell_side_angstrom": 11.3, "positions_angstrom": {"B": [[6.7, 7.28, 5.59], [5.19, 4.52, 0.04], [0.35, 9.45, 7.89], [4.21, 5.34, 3.28], [4.22, 10.03, 5.99], [1.25, 2.23, 10.58]], "O": [[1.02, 2.27, 4.8], [10.09, 4.0, 5.15], [4.43, 9.01, 6.89], [2.42, 7.41, 5.8], [3.38, 5.44, 4.37], [11.28, 0.35, 1.24], [6.62, 10.36, 8.43], [6.57, 8.05, 4.47], [11.3, 10.81, 7.93], [3.65, 1.84, 3.27], [1.93, 9.3, 10.51], [8.47, 6.93, 11.28], [6.43, 5.12, 0.32], [10.5, 5.37, 0.47], [5.88, 9.61, 2.55], [4.39, 9.56, 0.37], [7.53, 10.57, 4.43], [1.71, 9.34, 7.87], [2.15, 1.72, 6.91], [2.05, 7.1, 0.53], [8.13, 3.44, 6.8], [5.74, 0.95, 1.06], [1.62, 1.31, 9.64], [10.73, 8.47, 7.91], [5.0, 10.2, 4.88], [3.73, 10.87, 9.38], [10.76, 1.79, 6.96], [1.25, 6.64, 8.37], [3.91, 5.9, 2.06], [7.0, 10.13, 0.22], [6.45, 6.73, 9.54], [4.09, 8.33, 9.38], [7.68, 4.0, 4.25], [9.72, 0.12, 3.24], [2.01, 2.57, 0.39], [8.53, 0.83, 1.04], [5.38, 4.68, 3.43], [9.73, 10.87, 5.85], [1.51, 11.11, 3.48], [1.02, 9.33, 1.62], [8.78, 0.51, 8.15], [10.24, 2.56, 2.1], [4.7, 3.5, 0.71], [7.17, 1.05, 10.13], [1.53, 4.87, 1.95], [10.05, 6.33, 9.32], [10.43, 6.12, 6.77], [6.14, 7.7, 0.72], [0.77, 4.05, 6.82], [8.57, 1.69, 4.95], [4.52, 5.04, 10.21], [10.95, 7.95, 11.13], [6.4, 1.66, 7.72], [4.57, 6.35, 7.83], [3.24, 10.95, 6.19], [0.06, 2.9, 10.49], [7.01, 7.86, 6.79], [6.5, 5.95, 5.54], [1.96, 7.22, 3.13], [0.73, 5.67, 4.75], [2.65, 0.13, 1.15], [6.21, 4.26, 8.39], [5.68, 3.5, 5.9]], "Si": [[6.25, 4.55, 4.76], [10.02, 6.62, 10.92], [3.54, 9.56, 10.32], [11.13, 4.99, 5.87], [6.58, 3.2, 7.23], [8.67, 3.26, 5.27], [1.12, 8.41, 0.32], [5.86, 9.27, 0.98], [2.32, 6.24, 1.87], [2.11, 6.47, 4.55], [7.1, 0.47, 0.35], [10.06, 0.37, 7.21], [9.92, 1.0, 1.88], [8.87, 0.15, 4.58], [0.81, 2.5, 6.39], [10.96, 6.85, 8.11], [7.23, 0.56, 8.61], [5.39, 5.53, 8.94], [6.29, 9.6, 4.09], [6.92, 6.59, 11.18], [1.31, 10.91, 1.86]], "Zr": [[5.92, 8.55, 8.24], [2.23, 0.15, 8.23], [0.17, 3.73, 1.02], [3.88, 1.76, 1.3], [2.54, 1.0, 4.62], [2.87, 7.53, 7.7]]}}, "density": {"method": "The volume that VASP's r²SCAN+rVV10 gave after the learned potential's quench.", "known_error": "It was 4% from the measured density (root mean square) in 45 oxide glasses and dense films.", "g_per_cm3": 2.54}, "thermal_conductivity": {"method": "Calculated by the harmonic theory of Allen and Feldman, in r²SCAN+rVV10 without spin, by our plane-wave PAW DFT code. That relaxed the cell's atoms again at its volume, to 0.003 eV/Å, and found its force constants by perturbation theory, at 500 eV and Γ. They were interpolated to 4×4×4 wavevectors, with the long-ranged forces of the Born charges. A mode's diffusivity sums its couplings to the others by the heat flux, and we gave that sum's delta function a Gaussian's standard deviation of 1.5 meV, which is four spacings of the lower half of the modes. The modes have Bose–Einstein statistics, and the structure is frozen at every temperature. Anharmonicity, the long free paths of sound waves, any electrons' heat and a film's interfaces are left out.", "known_error": "It usually reads low, and it failed its check on films. For about 55 bulk oxide glasses at room temperature, it gave a median 0.8 of the measured value, and 0.65 to 1.1 for eight in ten. About a quarter of those were measured as diffusivities, which we multiplied by our own heat capacities. For 19 oxide and nitride films the median was 0.8 too, but that range was 0.5 to 1.6, and it predicted the changes between one laboratory's films no better than assuming none. In–Zn and In–Ga–Zn oxides read 0.45 to 0.75, and no oxide of Hf or Zr could be checked. Other temperatures are nearly unchecked, and the cold values can be much lower still, as Si₃N₄'s was at 100 K.", "at_300_k_w_per_m_k": 0.732, "along_x_y_and_z_at_300_k_w_per_m_k": [0.721, 0.731, 0.743], "by_temperature_w_per_m_k": {"100 K": 0.392, "150 K": 0.527, "200 K": 0.618, "250 K": 0.683, "300 K": 0.732, "400 K": 0.8, "500 K": 0.844, "600 K": 0.873}}, "dielectric_response": {"method": "Perturbation theory in r²SCAN+rVV10 by our DFT code, on a shifted 2×2×2 mesh, with the ions' part from the harmonic modes at Γ. One soft mode can dominate that part in a cell.", "known_error": "These weren't themselves checked against measurements. In 356 oxide cells both constants were a median 2% above those of a method in VASP, whose static constant erred by about 25% against measured oxides. That one was 1.6 to 1.8 times too high for five of nine films with much La or Zr, and only 0.4 to 0.6 of the four highest measured constants, those of Nb₂O₅, SrTa₂O₆, LaLuO₃ and a bismuth borate.", "electronic_dielectric_constant": 2.4, "static_dielectric_constant": 4.79, "mean_born_charges_e": {"B": 2.24, "O": -1.74, "Si": 3.36, "Zr": 4.25}}, "run_times": ["r²SCAN+rVV10 relaxation, perturbation theory with a field and Allen–Feldman sums in our DFT code (96 atoms): 527 s on 16 vCPUs (AMD EPYC)."]}